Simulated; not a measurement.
{"formula": "CuMgVO4", "space_group": "Cmcm", "property": "point defect", "of": {"defect": "Mg vacancy"}, "method": {"name": "HSE06 supercell at one k-point, with the atoms held where r²SCAN left them after a search in PBEsol, and corrected for its size", "program": "VASP 6.6.1, with our DFT code for the band gap and the permittivities, and pydefect 0.10.1 for the correction"}, "notes": ["Charges from +2 to −2 were calculated, in a supercell of 84 atoms whose images lie 9.6 Å apart. There, at one mean-value k-point, away from Γ, VASP relaxed 27 defect structures with PBEsol, and then, with r²SCAN, the best at each charge that the defect held. A relaxation stops, often at its first step in the second functional, once it is predicted to gain under 4 meV more in the first or 8 meV in the second, and that gain is counted. One that runs out of steps may have up to 50 meV left. The size correction (after Kumagai and Oba) uses a static permittivity of 9.6 to 16.5 by axis.", "The remaining notes are on the crystal's structure and ground state.", "r²SCAN binds monovalent Cu in oxides too weakly against divalent Cu and the metal, by about 0.1 eV for each Cu atom in our test against measurement. So it makes Cu₂O unstable against CuO and Cu, though the real one is stable.", "r²SCAN puts Cu's and Ag's filled d levels too high, so such a compound's gap is typically 0.8 to 1.5 eV too narrow, and can close."], "caution": "Some of these results are doubtful; see the notes after them.", "structure": {"cell": {"a": 5.7, "b": 8.624, "c": 6.246}, "sites": [["Cu", "4c", 0, 0.3362, 0.25], ["Mg", "4a", 0, 0, 0], ["V", "4c", 0, 0.6436, 0.25], ["O", "8f", 0, 0.2412, 0.5299], ["O", "8g", 0.2479, 0.0231, 0.25]], "relaxed_in": "r²SCAN", "starting_structure": "a calculated one from the Materials Project"}, "values": {"stable_charges": null, "transition_levels": null}, "ground_state": {"method": "r²SCAN", "program": "our DFT code", "energy_above_hull_meV_per_atom": 19, "magnetic_order": "none"}, "notes_on_the_results": {"notes": ["VASP then ran HSE06 on four of the defect's structures and on the perfect cell, with the atoms held. Those are the states that were stable in r²SCAN or might become so, and the hybrid hasn't tested any other charge. The valence-band top is the perfect cell's highest level, moved by r²SCAN's step from its k-point to the true top, and the gap of 2.6 eV is HSE06's by our DFT code.", "Its levels in HSE06 aren't settled, since not every run finished soundly.", "Counting from the valence-band top, the study from r²SCAN's energies, in the same gap, has (0/−1) not settled; (−1/−2) at 1.37 eV.", "These further numbers aren't settled. By HSE06's own states, at −1 and −2, (−1/−2) lies 1.05 eV above the valence-band top."], "on_the_method": {"known_error": "This sort of defect wasn't checked systematically, but donors' levels deeper than 0.1 eV were 0.3 eV from measured ones on average, and anion vacancies' 0.5 eV."}}, "run_times": {"this_property": ["Our DFT code, r²SCAN single point (14 atoms, 60 k-points): 9 s on 4 vCPUs (AMD EPYC).", "Our DFT code, HSE06 single point with band energies (14 atoms, 180 k-points, bands at 3 k-points): 1.7 min on 16 vCPUs (AMD EPYC).", "Our DFT code, r²SCAN single point with band energies (14 atoms, 180 k-points, bands at 4 k-points): 14 s on 4 vCPUs (AMD EPYC).", "Our DFT code, r²SCAN DFPT Γ-point phonons, permittivity and Born charges with their ground state (14 atoms, 128 k-points, further k-points of its own for the field's response): 36 s on 16 vCPUs (AMD EPYC).", "pydefect, finite-size charge corrections, 26 runs: 2 to 5 s each on 4 vCPUs (AMD EPYC), summing to 73 s.", "Its runs, timed or not, include those on the perfect crystal, and the semilocal search for the defect's structures."]}}